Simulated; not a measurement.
{"formula": "MnCu2Zn6", "space_group": "C2/m", "property": "orbital make-up of the electronic states", "method": {"name": "r²SCAN, with Löwdin's projections of the states", "program": "our DFT code", "known_error": "In our tests on 61 crystals, our DFT code and VASP agreed within 0.05 eV on a centre and 1 point on a share nine times in ten, but another choice of orbitals often changes a share by 10 to 60% of itself, and typically moves a centre by 0.1 eV, or by 0.3 for an early metal's d and 0.7 for a metal's p."}, "notes": ["Our DFT code projects the states on free atoms' orbitals, made orthogonal by Löwdin's method, and our own script averages over energy, so counts and shares are approximate.", "A shell's centre is the mean energy of the middle 80% of its filled states, over all its element's atoms, and its marks are the means around their 10% and 90% points. Its count includes its share of the bonds, so a formally empty shell has one too.", "In our tests against measurement (in arXiv:1505.05245 and arXiv:2007.11150), r²SCAN put the d states of Zn and Cd 1.6 to 3.2 eV too high.", "Energies are from the Fermi level, and states are counted down to −12 eV, or −17 for Zn 3d. A shell may have gaps between its marks, so its centre is a mean and needn't be a level. Weight in a distant band can pull a mark far out, and the centre too.", "Densities of states are of both spins, and are converged to about 5%, except beside narrow peaks and in dips. Those at the Fermi level are averaged over about 0.1 eV, so beside a steep edge they take in its tail.", "The remaining notes are on the crystal's structure and ground state.", "r²SCAN can give a metal moments that are too large, or that the real one lacks, and can choose the wrong order."], "caution": "Some of these results are doubtful; see the notes after them.", "structure": {"cell": {"a": 11.185, "b": 3.79, "c": 5.973, "beta": 108.3}, "sites": [["Mn", "2a", 0, 0, 0], ["Cu", "4i", 0.4425, 0, 0.6663], ["Zn", "4i", 0.1064, 0, 0.6583], ["Zn", "4i", 0.2201, 0, 0.3368], ["Zn", "4i", 0.3353, 0, 1.0039]], "relaxed_in": "r²SCAN", "starting_structure": "a calculated one from the Alexandria database"}, "values": {"filled_shells": {"Mn 3d": {"electrons_per_atom": 5.8, "centre_eV": -3.02, "lower_mark_eV": -4.7, "upper_mark_eV": -1.0}, "Cu 3d": {"electrons_per_atom": 9.8, "centre_eV": -3.43, "lower_mark_eV": -4.4, "upper_mark_eV": -2.5}, "Zn 3d": {"electrons_per_atom": 10.0, "centre_eV": -7.88, "lower_mark_eV": -8.5, "upper_mark_eV": -7.3}}, "states_at_the_fermi_level_per_eV_per_atom": 0.32, "mean_states_per_eV_per_atom_in_ranges_from_the_fermi_level": {"−1.5 to 0 eV": 0.32, "−0.3 to 0 eV": 0.35, "0 to 0.3 eV": 0.3, "0 to 1.5 eV": 0.31}, "shares_at_the_fermi_level_percent": {"Mn 3d": 26, "Cu 3d": 6, "Zn 3d": 2, "the rest": 66}, "states_at_the_fermi_level_per_eV_per_atom_of_its_element": {"Mn 3d": 0.75, "Cu 3d": 0.087, "Zn 3d": 0.008}}, "ground_state": {"method": "r²SCAN", "program": "our DFT code", "energy_above_hull_meV_per_atom": 64, "magnetic_order": "antiferromagnetic"}, "notes_on_the_results": {"notes": ["Within 1.5 eV of the Fermi level the density of states, per eV and atom and averaged over about 0.1 eV, is highest (0.37) at −0.25 eV. Within 1.5 eV of the Fermi level it is lowest (0.25) at +1.25 eV.", "The rest of the states lies in shells that aren't named, such as most elements' outer s, or in no orbital, as between the atoms. At the Fermi level it is so large that the named shells are a poor description. Most metals' empty p shells aren't projected on, so their neighbours' counts and shares take in part of that weight.", "The remaining notes are on the crystal's structure and ground state.", "The crystal's relaxation moved far from the starting structure."]}, "run_times": {"this_property": ["Our DFT code, r²SCAN single point with density of states (18 atoms, 10×10×10 k-mesh, 18×18×18 k-mesh for the density of states, spin-polarised): 26 min on 16 vCPUs (Intel Xeon)."]}}